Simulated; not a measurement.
{"material": "amorphous Si₅₁La₃₄B₁₅ oxide", "nominal_atomic_percent": {"B": 5.44, "La": 12.34, "O": 63.7, "Si": 18.51}, "how_its_cells_were_made": "The learned potential PET-MAD-S 1.6 cooled 6 melts of about 101 atoms (starting temperature 4100 to 4500 K) at 110 to 120 K/ps, with its pressure corrected to DFT's, to 45% of their starting temperature, and then to 300 K in a few ps. VASP, in r²SCAN+rVV10 without spin, then relaxed each glass's atoms and volume at 0 K. Springs kept the hot anions from pairing. So fast a quench leaves more disorder than a real glass has, and the composition may really crystallise or unmix.", "cell": "Number 6 of 6. One cell's values scatter about the glass's.", "atoms_in_the_cell": {"B": 5, "La": 13, "O": 65, "Si": 19}, "structure": {"method": "A learned potential's quench, last relaxed in r²SCAN+rVV10 by our DFT code.", "cubic_cell_side_angstrom": 11.223, "positions_angstrom": {"B": [[2.95, 9.07, 5.65], [9.37, 4.56, 9.26], [6.26, 8.52, 11.15], [5.11, 1.35, 3.46], [3.7, 7.18, 4.2]], "La": [[1.34, 3.73, 10.17], [6.83, 7.52, 3.22], [4.08, 4.33, 2.07], [6.04, 4.41, 5.08], [8.08, 9.12, 8.82], [7.83, 3.39, 1.99], [2.55, 5.37, 6.36], [7.58, 10.89, 1.71], [0.68, 0.39, 8.52], [7.65, 2.02, 7.73], [9.46, 6.79, 0.06], [0.22, 1.11, 1.9], [3.66, 10.03, 2.49]], "O": [[1.54, 10.61, 3.58], [8.09, 4.93, 9.72], [5.53, 8.97, 10.0], [7.36, 7.8, 10.78], [10.94, 10.74, 5.61], [10.43, 4.82, 10.02], [8.64, 9.8, 6.25], [6.22, 5.31, 2.93], [6.74, 4.18, 7.45], [1.05, 5.88, 1.94], [9.3, 1.02, 9.0], [7.26, 10.05, 4.09], [2.68, 8.06, 1.69], [3.55, 3.34, 5.68], [9.69, 5.1, 1.63], [3.58, 5.84, 4.1], [4.35, 11.13, 10.73], [4.59, 7.99, 3.61], [9.41, 3.9, 8.05], [6.07, 3.95, 0.56], [6.16, 2.28, 9.5], [10.06, 8.65, 4.16], [9.77, 2.19, 3.25], [10.32, 2.91, 5.87], [6.33, 11.02, 6.58], [11.13, 0.28, 10.69], [9.95, 10.53, 2.32], [2.28, 1.48, 9.93], [8.06, 1.15, 5.51], [0.55, 3.46, 1.24], [11.2, 8.21, 1.72], [1.24, 7.71, 8.38], [6.71, 1.54, 0.76], [11.0, 4.38, 3.77], [2.69, 9.35, 9.91], [5.62, 2.62, 3.36], [5.46, 0.3, 2.69], [1.15, 7.28, 10.91], [4.1, 1.05, 4.39], [1.94, 9.86, 6.13], [0.38, 5.03, 6.96], [4.31, 10.39, 8.17], [0.47, 2.67, 8.15], [8.7, 8.27, 1.94], [10.67, 8.1, 6.51], [2.51, 2.83, 3.28], [8.34, 4.0, 4.4], [3.26, 5.01, 11.16], [6.92, 6.77, 5.42], [3.51, 7.03, 9.52], [9.26, 1.52, 0.61], [1.76, 1.26, 5.47], [7.1, 6.68, 8.07], [4.2, 9.65, 5.61], [9.77, 7.4, 8.98], [5.94, 8.95, 1.17], [10.6, 9.69, 8.49], [2.75, 7.82, 5.13], [2.49, 0.49, 1.2], [4.77, 6.22, 6.74], [4.2, 2.34, 0.26], [2.96, 4.65, 8.64], [5.46, 5.29, 9.56], [8.56, 10.42, 10.69], [6.0, 8.63, 7.18]], "Si": [[3.87, 5.44, 9.72], [1.26, 10.97, 5.09], [9.52, 0.55, 10.56], [10.84, 3.67, 7.2], [9.82, 3.35, 4.37], [5.83, 2.51, 11.05], [4.23, 9.91, 9.72], [10.91, 8.16, 8.11], [1.32, 7.37, 1.35], [6.8, 5.19, 8.7], [2.95, 2.21, 4.7], [10.1, 9.33, 5.62], [3.25, 1.06, 11.14], [2.14, 7.82, 9.73], [6.13, 7.05, 6.78], [10.02, 8.97, 2.57], [11.18, 4.65, 2.17], [7.6, 10.86, 5.42], [5.15, 9.97, 6.86]]}}, "density": {"method": "The volume that VASP's r²SCAN+rVV10 gave after the learned potential's quench.", "known_error": "It was 4% from the measured density (root mean square) in 45 oxide glasses and dense films.", "g_per_cm3": 4.03}, "thermal_conductivity": {"method": "Calculated by the harmonic theory of Allen and Feldman, in r²SCAN+rVV10 without spin, by our plane-wave PAW DFT code. That relaxed the cell's atoms again at its volume, to 0.003 eV/Å, and found its force constants by perturbation theory, at 500 eV and Γ. They were interpolated to 4×4×4 wavevectors, with the long-ranged forces of the Born charges. A mode's diffusivity sums its couplings to the others by the heat flux, and we gave that sum's delta function a Gaussian's standard deviation of 1.3 meV, which is four spacings of the lower half of the modes. The modes have Bose–Einstein statistics, and the structure is frozen at every temperature. Anharmonicity, the long free paths of sound waves, any electrons' heat and a film's interfaces are left out.", "known_error": "It usually reads low, and it failed its check on films. For about 55 bulk oxide glasses at room temperature, it gave a median 0.8 of the measured value, and 0.65 to 1.1 for eight in ten. About a quarter of those were measured as diffusivities, which we multiplied by our own heat capacities. For 19 oxide and nitride films the median was 0.8 too, but that range was 0.5 to 1.6, and it predicted the changes between one laboratory's films no better than assuming none. In–Zn and In–Ga–Zn oxides read 0.45 to 0.75, and no oxide of Hf or Zr could be checked. Other temperatures are nearly unchecked, and the cold values can be much lower still, as Si₃N₄'s was at 100 K.", "at_300_k_w_per_m_k": 0.638, "along_x_y_and_z_at_300_k_w_per_m_k": [0.695, 0.578, 0.639], "by_temperature_w_per_m_k": {"100 K": 0.36, "150 K": 0.472, "200 K": 0.547, "250 K": 0.599, "300 K": 0.638, "400 K": 0.689, "500 K": 0.72, "600 K": 0.741}}, "dielectric_response": {"method": "Perturbation theory in r²SCAN+rVV10 by our DFT code, on a shifted 2×2×2 mesh, with the ions' part from the harmonic modes at Γ. One soft mode can dominate that part in a cell.", "known_error": "These weren't themselves checked against measurements. In 356 oxide cells both constants were a median 2% above those of a method in VASP, whose static constant erred by about 25% against measured oxides. That one was 1.6 to 1.8 times too high for five of nine films with much La or Zr, and only 0.4 to 0.6 of the four highest measured constants, those of Nb₂O₅, SrTa₂O₆, LaLuO₃ and a bismuth borate.", "electronic_dielectric_constant": 3.0, "static_dielectric_constant": 10.6, "mean_born_charges_e": {"B": 2.2, "La": 3.97, "O": -1.92, "Si": 3.27}}, "run_times": ["r²SCAN+rVV10 relaxation, perturbation theory with a field and Allen–Feldman sums in our DFT code (102 atoms): 579 s on 16 vCPUs (AMD EPYC)."]}